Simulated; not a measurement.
{"formula": "Ge", "space_group": "Fd-3m", "property": "lattice thermal conductivity", "of": {"temperature_K": 600}, "method": {"name": "the phonons' Boltzmann equation with three-phonon, four-phonon and isotope scattering, and wave-like tunnelling between branches, on forces from r²SCAN", "program": "The DFT code, phono3py 4.13 and FourPhonon 1.3, with our own scripts for the force constants", "known_error": "In our test of r²SCAN near 300 K on 44 crystals that are bonded in three dimensions, it lay typically 13% above single crystals' measured values and 50% above polycrystals', and one in ten was off by a factor of 2."}, "notes": ["The conductivity is a mean over directions, for the perfect lattice as it is at 0 K, whether or not that survives to this temperature.", "The force constants were fitted to the forces in 26 randomly displaced supercells.", "The strongest bonds set the cubic forces' share, which says little of a loosely held atom.", "The carriers' medians are weighted by the heat that each mode carries, and that of the free path needn't be the product of the other two. These medians follow whichever modes still carry the heat, so more scattering can raise them.", "Branches are counted from the lowest at each wavevector.", "The phonons' mesh has 125 wavevectors, and a listed mode's share of the heat is that of all its equivalent wavevectors together. The modes nearest Γ also stand for the longer waves that the mesh misses, so their shares, and those of the lowest frequencies, depend on the mesh.", "Tunnelling between branches is in the conductivity, and is left out of the shares of the heat and of the medians. Tunnelling isn't calculated again for any figure in grains, with one isotope or without four-phonon scattering.", "The grains' walls are taken to scatter every phonon.", "Wavevectors q are in the reciprocal axes of the conventional cell."], "values": {"conductivity_W_per_m_K": 12, "isotopically_pure_conductivity_W_per_m_K": 13, "conductivity_in_100_nm_grains_W_per_m_K": 3.4, "lattice_thermal_diffusivity_mm2_per_s": 7.4, "isochoric_heat_capacity_MJ_per_m3_K": 1.56, "heat_carriers": {"median_free_path_nm": 310, "median_speed_km_per_s": 2.9, "median_lifetime_ps": 93, "percent_of_heat_capacity_that_carries_half_the_heat": 0.34}, "frequency_below_which_heat_is_carried_cm-1": {"50%": 38, "90%": 91}, "percent_of_heat_by_frequency_cm-1": {"0 to 40": 52, "40 to 60": 27, "60 to 80": 9, "80 to 100": 3, "100 to 120": 2, "120 to 140": 4, "over 140": 2}, "percent_of_heat_by_branch": {"1": 27, "2": 30, "3": 23, "4": 1, "5": 1, "6": 4, "7 to 102": 14}, "modes_that_carry_the_most_heat": [{"branch": 3, "at": "q = (1/5, 1/5, 1/5)", "equivalent_wavevectors": 8, "frequency_cm-1": 38, "speed_km_per_s": 5.0, "lifetime_ps": 97, "percent_of_heat": 11.2}, {"branch": 2, "at": "q = (1/5, 1/5, 1/5)", "equivalent_wavevectors": 8, "frequency_cm-1": 23, "speed_km_per_s": 2.9, "lifetime_ps": 250, "percent_of_heat": 10.0}, {"branch": 1, "at": "q = (1/5, 1/5, 1/5)", "equivalent_wavevectors": 8, "frequency_cm-1": 23, "speed_km_per_s": 2.9, "lifetime_ps": 250, "percent_of_heat": 10.0}, {"branch": 3, "at": "q = (2/5, 0, 0)", "equivalent_wavevectors": 6, "frequency_cm-1": 44, "speed_km_per_s": 4.8, "lifetime_ps": 92, "percent_of_heat": 7.1}, {"branch": 2, "at": "q = (2/5, 0, 0)", "equivalent_wavevectors": 6, "frequency_cm-1": 26, "speed_km_per_s": 2.9, "lifetime_ps": 230, "percent_of_heat": 6.3}, {"branch": 1, "at": "q = (2/5, 0, 0)", "equivalent_wavevectors": 6, "frequency_cm-1": 26, "speed_km_per_s": 2.9, "lifetime_ps": 230, "percent_of_heat": 6.3}, {"branch": 2, "at": "q = (3/5, 1/5, 1/5)", "equivalent_wavevectors": 24, "frequency_cm-1": 42, "speed_km_per_s": 2.6, "lifetime_ps": 79, "percent_of_heat": 5.3}, {"branch": 2, "at": "q = (2/5, 2/5, 0)", "equivalent_wavevectors": 12, "frequency_cm-1": 37, "speed_km_per_s": 2.7, "lifetime_ps": 110, "percent_of_heat": 4.3}], "heat_capacity_weighted_anharmonic_linewidth_percent_of_frequency": 0.93, "cubic_forces_at_classical_thermal_displacements_percent_of_harmonic": 21, "four_phonon_percent_of_heat_carrying_phonons_scattering": 10, "tunnelling_percent_of_conductivity": 2}, "structure": {"origin_choice": 2, "cell": {"a": 15.249}, "sites": [["Ge", "8a", 0.125, 0.125, 0.125], ["Ge", "32e", 0.2169, 0.2169, 0.2169], ["Ge", "96g", 0.0674, 0.0674, 0.3704]], "relaxed_in": "r²SCAN", "starting_structure": "a calculated one from the Materials Project"}, "ground_state": {"method": "r²SCAN", "program": "dft", "energy_above_hull_meV_per_atom": 45, "magnetic_order": "none"}, "notes_on_the_results": {"notes": ["The conductivity would be 11% higher without four-phonon scattering, and unchanged in the relaxation-time approximation.", "Our own correction for the longest sound waves, which phono3py's mesh samples poorly, gives 23% of the conductivity.", "A separate calculation of its harmonic spectrum, by frozen waves, found no imaginary mode at its own wavevectors.", "The remaining notes are on the crystal's structure and ground state.", "Another structure of this formula, a measured one (COD 9011999) in space group Fd-3m too but with its atoms arranged differently, lies 44 meV per atom below the crystal.", "At its size, the gap in r²SCAN is typically 20 to 40% too narrow, by our tests, and can be under half the real one."]}, "run_times": {"this_property": ["Drawing of randomly displaced supercells: 2 s on 4 vCPUs (AMD EPYC).", "r²SCAN single point, 30 runs: from 21 s (102 atoms, 4 k-points) to 2.1 min (170 atoms, 2×2×2 k-mesh) on 16 vCPUs (AMD EPYC), summing to 26 min.", "phono3py and FourPhonon, phonon Boltzmann transport with three-phonon scattering and randomly sampled four-phonon processes, after a fit of force constants to given forces (34 atoms, 125 three-phonon q-points): 86 s on 16 vCPUs (AMD EPYC).", "Together these used 7.4 vCPU-hours."]}}